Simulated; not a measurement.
{"material": "amorphous SiO₂/largely crystalline HfO₂ with an oxide layer of 50% Li and 50% Ti", "family": "dipole layers between amorphous silica and largely crystalline hafnia", "design": {"dopant": "Li", "codopant": "Ti", "share": 50}, "added_cations_1e14_per_cm2": {"Li": 3.63, "Ti": 3.63}, "method": "Learned potentials made this structure. NEP89 quenched the two films, and PET-MAD relaxed them, and then, with every mass set to 25 u, melted the middle of the stack at 5000 K, held it at 3200 K for 4.5 ps, cooled it to 1400 K in 9 ps and then to 100 K, and relaxed it. r²SCAN at 500 eV (PAW, Γ point, dipole correction) then relaxed it for up to 12 steps, towards 0.12 eV/Å. Atoms tagged 0 stayed where the potentials put them, and those tagged 2 moved as one body. The undoped stacks' and crystalline oxides' values were calculated beforehand in the DFT code, with the same PAW files. A threshold shift is the vacuum step of a blank, which is the same stack with a layer of HfO₂, less this stack's.", "check_against_measurements": "This method missed its check: for six elements, differences between mean shifts were 0.32 V off, where 0.25 was allowed and predicting no change gives 0.44. That supports a large change's direction, and not its size. The other quantities are unchecked. No measured shift was compared for Li. Measured with Ti alone, in other stacks: about +0.25 V for 1 nm of its oxide (Maeng et al., Applied Physics Letters 96, 082905, 2010).", "limits": "There is no silicon channel, gate metal or fixed charge, and the layer was put at the interface by hand. The potentials have no explicit long-range electrostatics. PET-MAD's energies favour large dipoles more than r²SCAN's do, so it probably exaggerates differences between layers. The slab's free faces can set its gap. The melt's height is fixed by an assumed volume for each oxide, which the added thickness mostly repeats.", "note": "This is one small glass. Its step scatters from glass to glass by 0.6 to 1.2 V, depending on the layer, so only the mean of many is a prediction. A state's shares are as the DFT code divides it among the atoms, and another division would give other shares.", "zero_of_the_shifts": "The blank only adds HfO₂ to HfO₂, which should shift nothing, yet its vacuum step lies 0.26 ± 0.05 V from that of the stack with no layer, for an unknown cause. So the zero of these shifts is unsure by about that much, and those from the blank were mostly more negative than the measured ones.", "threshold_shift_of_all_cells_V": {"mean": -0.652, "standard_error": 0.075, "cells": 128, "mean_from_the_stack_with_no_layer": -0.387}, "r2SCAN": {"vacuum_step_hafnia_less_silica_eV": 1.716, "slab_gap_eV": 2.43, "highest_filled_state_shares": {"O": 0.96, "Si": 0.0, "Hf": 0.04, "Li": 0.0, "Ti": 0.0}, "lowest_empty_state_shares": {"O": 0.62, "Si": 0.36, "Hf": 0.0, "Li": 0.02, "Ti": 0.01}, "threshold_shift_V": -3.275, "largest_force_left_eV_per_angstrom": 0.073, "dopants": {"Li": {"effective_coordination_number": 3.0, "oxygen_bond_angstrom": 1.943, "share_of_its_oxygens_on_Si": 0.79, "share_of_its_oxygens_on_Hf": 0.29}, "Ti": {"effective_coordination_number": 4.1, "oxygen_bond_angstrom": 1.844, "share_of_its_oxygens_on_Si": 0.31, "share_of_its_oxygens_on_Hf": 0.62}}, "Si_O_Si_bridges": 44, "oxygens_on_one_Si": 8, "O_O_bonds": 0}, "structure_from_the_learned_potentials": {"cell_angstrom": [10.5, 10.5, 28.0], "elements": "O O Si O O O O Si Si O O Si O O O Si O O Si Si Si O O Si O O O Si O O Si Si O O O O O Si Si O O O Si Si O O Si O O Si O O O O O O O O O Si O Si Si O O O O Si Si O O Si O Hf O Hf O Hf Hf O O Hf Hf O O O O Hf O O O O O O O Hf O Hf O Hf O Hf O O Hf O O Hf O O O Hf O Hf O O O O O Hf O O O Hf O O O O Hf Hf O Hf Hf Hf O O O Hf O O O O O Hf O Li Ti O O Ti Ti O O Ti O Li Li Li O O O O", "tags": "011101000101001110010010000011001100010010101110111010100001101011110111112211121121222211222112111112122111222222221111121112121221121222211222111111111111111111", "positions_angstrom": [[2.293, 9.936, 7.098], [7.934, 0.695, 9.656], [5.383, 7.774, 12.066], [2.681, 5.807, 10.368], [10.026, 10.475, 7.303], [9.057, 9.319, 11.253], [7.614, 9.796, 5.994], [3.198, 8.731, 6.504], [0.568, 2.601, 8.571], [3.875, 1.375, 12.309], [9.346, 1.275, 5.206], [4.22, 0.013, 11.513], [1.461, 1.271, 8.579], [9.196, 4.045, 5.338], [5.853, 3.052, 12.03], [6.474, 6.55, 9.683], [6.961, 7.898, 12.284], [6.15, 9.936, 8.15], [1.002, 10.329, 7.998], [7.023, 4.114, 11.636], [3.392, 6.002, 7.38], [3.493, 7.612, 7.656], [7.779, 4.547, 12.957], [0.441, 7.893, 5.703], [5.853, 1.203, 6.188], [0.282, 7.858, 7.345], [1.754, 5.787, 7.446], [6.083, 5.442, 6.645], [7.85, 7.402, 9.897], [5.484, 0.278, 10.557], [0.398, 6.431, 8.155], [9.341, 2.633, 6.127], [6.395, 5.309, 10.701], [3.626, 3.326, 10.64], [2.081, 8.043, 5.432], [0.166, 2.857, 7.029], [4.703, 9.292, 6.022], [2.925, 4.355, 9.65], [6.062, 10.117, 6.534], [10.09, 9.16, 5.122], [3.786, 4.076, 13.188], [6.029, 2.026, 8.649], [4.407, 5.419, 14.03], [9.2, 10.286, 5.898], [0.733, 9.495, 9.408], [1.492, 3.783, 9.169], [1.473, 9.483, 10.886], [9.614, 5.577, 7.56], [8.931, 1.498, 11.954], [4.264, 2.962, 12.097], [9.906, 2.303, 9.581], [6.267, 6.156, 8.088], [4.678, 6.585, 12.874], [4.55, 5.86, 6.179], [3.002, 9.983, 10.542], [10.116, 6.56, 5.192], [7.469, 5.895, 5.872], [5.995, 3.833, 6.649], [8.076, 2.392, 7.107], [6.364, 0.589, 9.287], [4.627, 9.204, 12.396], [9.087, 5.544, 5.983], [8.642, 1.959, 10.476], [3.85, 4.76, 8.35], [1.714, 7.928, 11.358], [0.988, 5.505, 12.38], [5.251, 7.51, 10.374], [1.291, 6.364, 11.078], [6.465, 2.39, 7.131], [7.847, 3.334, 10.481], [0.322, 6.479, 9.74], [8.362, 7.906, 11.44], [7.742, 5.18, 17.118], [8.072, 3.257, 18.099], [4.61, 0.493, 20.868], [8.102, 1.755, 22.447], [5.599, 10.035, 17.102], [1.464, 0.172, 18.444], [2.185, 7.4, 15.949], [6.348, 2.906, 22.876], [5.764, 5.044, 14.771], [4.498, 9.536, 15.385], [9.848, 4.34, 21.345], [9.586, 4.337, 19.187], [4.609, 5.743, 20.863], [9.855, 0.464, 22.821], [1.099, 0.498, 20.864], [4.604, 7.002, 22.444], [9.229, 7.133, 18.637], [9.916, 4.537, 14.609], [9.858, 8.156, 22.874], [8.105, 8.471, 21.061], [4.607, 8.47, 21.056], [1.144, 1.21, 16.744], [8.846, 9.35, 13.902], [4.603, 1.755, 22.447], [6.47, 4.32, 19.215], [4.782, 8.794, 18.551], [10.142, 9.715, 19.075], [7.729, 4.736, 15.062], [5.89, 7.18, 18.596], [1.1, 1.756, 22.446], [10.077, 1.13, 14.324], [1.099, 3.222, 21.055], [1.101, 7.006, 22.441], [6.494, 9.628, 19.335], [8.466, 9.164, 16.797], [7.493, 6.168, 18.848], [6.359, 0.465, 22.819], [4.602, 3.217, 21.052], [2.851, 5.713, 22.806], [9.855, 9.592, 21.348], [8.098, 5.748, 20.864], [2.85, 4.336, 21.342], [8.099, 3.221, 21.057], [1.094, 5.746, 20.861], [8.325, 3.024, 16.015], [2.862, 4.28, 19.216], [8.948, 1.481, 18.016], [10.431, 2.625, 15.666], [2.933, 9.494, 19.19], [2.852, 8.153, 22.872], [4.037, 0.924, 15.237], [4.508, 3.031, 18.674], [3.876, 8.16, 16.842], [6.353, 5.713, 22.82], [4.221, 3.546, 16.862], [6.352, 8.155, 22.878], [2.916, 2.19, 16.184], [6.358, 9.588, 21.35], [8.11, 0.498, 20.866], [1.009, 4.958, 18.607], [7.369, 0.233, 17.998], [6.351, 4.34, 21.347], [0.75, 3.718, 17.179], [9.85, 2.907, 22.874], [2.852, 0.464, 22.815], [8.104, 7.003, 22.448], [2.851, 2.904, 22.872], [1.158, 6.58, 17.519], [6.381, 1.985, 18.232], [1.104, 8.472, 21.05], [9.849, 5.714, 22.816], [2.855, 9.588, 21.347], [3.166, 1.569, 18.286], [1.461, 8.666, 13.464], [9.707, 0.163, 12.93], [1.716, 2.942, 14.799], [6.2, 8.721, 14.753], [10.048, 6.121, 13.699], [10.023, 8.464, 17.783], [3.145, 5.868, 14.929], [2.823, 8.802, 14.619], [7.917, 8.452, 15.081], [0.928, 10.22, 12.184], [3.53, 7.85, 9.767], [9.114, 9.619, 9.467], [1.935, 4.476, 13.852], [0.622, 7.258, 14.551], [1.151, 9.094, 17.092], [9.365, 6.865, 12.114], [8.416, 6.689, 14.788]]}, "structure_after_r2SCAN": {"cell_angstrom": [10.5, 10.5, 28.0], "elements": "O O Si O O O O Si Si O O Si O O O Si O O Si Si Si O O Si O O O Si O O Si Si O O O O O Si Si O O O Si Si O O Si O O Si O O O O O O O O O Si O Si Si O O O O Si Si O O Si O Hf O Hf O Hf Hf O O Hf Hf O O O O Hf O O O O O O O Hf O Hf O Hf O Hf O O Hf O O Hf O O O Hf O Hf O O O O O Hf O O O Hf O O O O Hf Hf O Hf Hf Hf O O O Hf O O O O O Hf O Li Ti O O Ti Ti O O Ti O Li Li Li O O O O", "tags": "011101000101001110010010000011001100010010101110111010100001101011110111112211121121222211222112111112122111222222221111121112121221121222211222111111111111111111", "positions_angstrom": [[2.293, 9.936, 7.098], [7.944, 0.7, 9.587], [5.422, 7.707, 12.089], [2.635, 5.769, 10.377], [10.026, 10.475, 7.303], [8.979, 9.284, 11.146], [7.614, 9.796, 5.994], [3.198, 8.731, 6.504], [0.568, 2.601, 8.571], [3.881, 1.325, 12.267], [9.346, 1.275, 5.206], [4.239, -0.048, 11.51], [1.461, 1.271, 8.579], [9.196, 4.045, 5.338], [5.868, 2.983, 11.946], [6.446, 6.521, 9.682], [7.012, 7.742, 12.238], [6.15, 9.936, 8.15], [1.002, 10.329, 7.998], [7.012, 4.073, 11.548], [3.392, 6.002, 7.38], [3.493, 7.612, 7.656], [7.816, 4.52, 12.829], [0.441, 7.893, 5.703], [5.853, 1.203, 6.188], [0.282, 7.858, 7.345], [1.754, 5.787, 7.446], [6.083, 5.442, 6.645], [7.853, 7.316, 9.847], [5.494, 0.24, 10.544], [0.398, 6.431, 8.155], [9.341, 2.633, 6.127], [6.314, 5.246, 10.642], [3.636, 3.259, 10.559], [2.081, 8.043, 5.432], [0.166, 2.857, 7.029], [4.703, 9.292, 6.022], [2.918, 4.339, 9.644], [6.062, 10.117, 6.534], [10.09, 9.16, 5.122], [3.76, 4.004, 13.077], [6.029, 2.026, 8.649], [4.367, 5.308, 13.962], [9.2, 10.286, 5.898], [0.744, 9.481, 9.392], [1.485, 3.787, 9.144], [1.47, 9.429, 10.883], [9.614, 5.577, 7.56], [8.795, 1.48, 11.929], [4.276, 2.896, 12.02], [9.939, 2.272, 9.606], [6.267, 6.156, 8.088], [4.67, 6.525, 12.856], [4.55, 5.86, 6.179], [3.001, 9.926, 10.575], [10.116, 6.56, 5.192], [7.469, 5.895, 5.872], [5.995, 3.833, 6.649], [8.076, 2.392, 7.107], [6.365, 0.584, 9.282], [4.689, 9.159, 12.398], [9.087, 5.544, 5.983], [8.624, 1.957, 10.441], [3.85, 4.76, 8.35], [1.703, 7.866, 11.311], [0.956, 5.355, 12.332], [5.249, 7.485, 10.387], [1.202, 6.31, 11.094], [6.465, 2.39, 7.131], [7.842, 3.338, 10.361], [0.293, 6.442, 9.722], [8.391, 7.828, 11.367], [7.649, 4.942, 16.982], [7.998, 2.982, 17.964], [4.531, 0.155, 20.677], [8.023, 1.417, 22.256], [5.574, 9.791, 16.945], [1.376, -0.079, 18.288], [2.121, 7.253, 15.852], [6.269, 2.568, 22.684], [5.734, 4.878, 14.652], [4.458, 9.327, 15.247], [9.769, 4.003, 21.153], [9.566, 4.015, 18.979], [4.53, 5.405, 20.671], [9.776, 0.126, 22.63], [1.019, 0.16, 20.672], [4.525, 6.664, 22.253], [9.058, 6.854, 18.446], [9.88, 4.369, 14.506], [9.778, 7.818, 22.683], [8.026, 8.133, 20.869], [4.527, 8.132, 20.864], [1.044, 1.028, 16.617], [8.855, 9.146, 13.762], [4.523, 1.417, 22.256], [6.376, 4.029, 19.028], [4.71, 8.559, 18.402], [10.079, 9.374, 18.9], [7.685, 4.548, 14.987], [5.721, 6.884, 18.384], [1.02, 1.418, 22.254], [9.984, 0.93, 14.239], [1.02, 2.884, 20.863], [1.022, 6.668, 22.249], [6.464, 9.272, 19.151], [8.434, 8.904, 16.638], [7.329, 5.912, 18.707], [6.279, 0.127, 22.627], [4.522, 2.879, 20.861], [2.772, 5.375, 22.615], [9.775, 9.255, 21.156], [8.018, 5.41, 20.672], [2.771, 3.998, 21.15], [8.02, 2.883, 20.865], [1.014, 5.408, 20.669], [8.297, 2.812, 15.867], [2.783, 3.999, 19.028], [8.906, 1.23, 17.862], [10.406, 2.441, 15.555], [2.828, 9.208, 18.997], [2.773, 7.815, 22.681], [3.955, 0.691, 15.092], [4.452, 2.756, 18.511], [3.819, 7.958, 16.684], [6.273, 5.375, 22.629], [4.201, 3.268, 16.692], [6.273, 7.817, 22.686], [2.84, 1.967, 16.039], [6.278, 9.25, 21.158], [8.031, 0.16, 20.674], [0.946, 4.747, 18.457], [7.341, -0.055, 17.882], [6.271, 4.002, 21.155], [0.846, 3.583, 16.946], [9.77, 2.569, 22.683], [2.773, 0.126, 22.623], [8.024, 6.665, 22.257], [2.772, 2.567, 22.681], [0.991, 6.46, 17.431], [6.339, 1.685, 18.109], [1.025, 8.135, 20.859], [9.769, 5.376, 22.625], [2.776, 9.251, 21.156], [3.11, 1.293, 18.107], [1.186, 8.73, 13.612], [9.581, 0.059, 12.818], [1.655, 2.681, 14.595], [6.166, 8.519, 14.587], [9.982, 5.953, 13.622], [10.002, 8.111, 17.622], [3.091, 5.706, 14.851], [2.748, 8.61, 14.484], [7.884, 8.266, 14.953], [0.842, 10.161, 12.139], [3.425, 7.606, 10.06], [9.101, 9.626, 9.391], [1.887, 4.289, 13.763], [0.521, 7.088, 14.49], [1.084, 8.903, 16.876], [9.485, 6.837, 11.972], [8.36, 6.504, 14.684]]}, "run_times": ["melt and quench of 2 cells with the learned potential PET-MAD, 64 runs (162 atoms): 2,114 to 5,623 s each on 4 vCPUs (AMD EPYC, Intel Xeon).", "r²SCAN relaxation, 128 runs (162 atoms): 72 to 1,006 s each on 16 vCPUs (AMD EPYC, Intel Xeon).", "HSE06 single point, 4 runs (162 atoms): 407 to 1,090 s each on 16 vCPUs (AMD EPYC, Intel Xeon)."]}